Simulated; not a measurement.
{"step": "AlH2(N(CH3)3)* → AlH2* + N(CH3)3*", "face": "θ-CuAl₂(101)", "about": "Part of a network of reactions for the thermal atomic layer deposition of CuAl2 on itself. The slab was cut from the crystal at rev-vdW-DF2's lattice (a = 6.044, c = 4.870 Å), and is 6.3 Å thick, with its lowest 42% of atoms held and Al and Cu outermost. In rev-vdW-DF2 its surface energy is 20% above that of the lowest face that was tried, (001), at chemical potentials midway between those of the film's equilibria with its two neighbouring solids. In rev-vdW-DF2's tests of this slab with Cl, CO and an adatom, a finer k-mesh than the energies' moved an energy of adsorption by up to 0.03 eV (2.5%), a wider cell (where the site was the same) by 0.01 eV (1.1%), and more held layers by 0.11 eV (10.4%), where the percentages are of those energies' mean size. By rev-vdW-DF2's static energies this ending would take up more Al even at the film's Al-poor limit, so a lone fragment here binds to a face that would probably be partly covered. The film is taken to be this form of the crystal, though it may grow in another, or be amorphous.", "method": "Plane-wave PAW DFT in our DFT code. rev-vdW-DF2 made the structures and vibrations, from starts that learned potentials proposed, and r²SCAN+rVV10, optB88-vdW and RPBE are single points on those structures. optB88-vdW is close kin to rev-vdW-DF2, so their agreement shows little, and RPBE has no dispersion, so it binds large fragments too weakly. A star marks what is adsorbed. Each fragment is alone in its cell on a clean face, where a film that grows is crowded and rough. Energies are electronic, with no zero-point energy unless they say so. The slab is Al48Cu24, with its lowest 30 atoms held, in a cell of 1.41 nm² by 25 Å, with a dipole correction. Its k-mesh is 2×2 shifted for structures and 3×3 shifted for energies, which are extrapolated from a Gaussian smearing of 0.2 eV. Each energy had a search for lower electronic states. rev-vdW-DF2's also tested for a magnet, and the other methods have spin only where it found one. Wavenumbers are with the slab held still, so by the reduced mass the stretch of a bond to one of its atoms is too low, by up to about half where that atom is much the lighter. Reactants and products are each at their lowest found, and apart, from runs that aren't among those timed here. Atoms count as bonded within 1.22 times the sum of their covalent radii plus 0.1 Å, and hollows of different stacking aren't told apart.", "search": "The learned potential PET-MAD began 18 scans and 40 guesses with the bonds half made, and refined the lowest, which it also tried at 24 other places. Another learned potential climbed from 32 copies of the lowest tops. DFT tried 4 of the lowest paths, and a lower one may exist. Moves between sites and conformers are taken to be faster than the step. One calculator jumped between all these structures, which is the likely cause of any warning on its trajectory's energy.", "known_errors": ["Against 15 barriers of small molecules on Ru, Rh, Ir and NiAl, derived from measurements (three are those of functionals that match molecular beams, one of them RPBE), the mean absolute error was 0.41 eV (46% of the mean size) in rev-vdW-DF2, 0.50 (55%) in r²SCAN+rVV10, 0.35 (39%) in optB88-vdW and 0.16 (18%) in RPBE. On average rev-vdW-DF2 put the 7 from the gas 0.56 eV (77%) too low, the 5 splittings on the surface 0.29 eV (31%) too low and the 3 recombinations 0.28 eV (22%) too high. In rev-vdW-DF2, 29 differences between them of over 0.2 eV (0.87 on average) were 58% off, and 86% had the right sign. So rev-vdW-DF2 missed our pass mark (0.2 eV and 25%, with differences under 50% off and 85% right in sign). RPBE met it. Trends between faces are barely tested. No measured case had a halogen, a precursor or a large ligand, or was on Mo or a silicide.", "In all 26 whole reactions that were checked against tabulated enthalpies (of metal halides, carbonyls and RuO₄), all four methods put the way from the gaseous precursor to the film too far uphill, by a mean 1.6 to 1.9 eV a molecule (47% to 57% of the mean size). Their spread doesn't show this error, and how it's shared among the steps is unknown.", "A random 162 steps were searched again on PET-MAD alone, about three times as hard and from another seed. In rev-vdW-DF2 its top was over 0.1 eV lower (about 14% of a typical barrier) in 24, and that much higher in 11. Only 10 of the lower ones were converged saddles that lead to the products, and those were at most 0.5 eV lower.", "As a test of the program alone, VASP made r²SCAN+rVV10 single points on the same structures for 1099 steps of smaller fragments without spin. Its barriers differed from our DFT code's by a mean 0.004 eV (0.6% of their mean size), and by at most 0.03."], "outcome": "The top is a saddle that was converged on DFT's forces, with a negative curvature along its mode. DFT relaxations from its two sides gave the structures before and after it. Those could stop at 0.05 eV/Å, so either may be a shelf and no true minimum.", "top_above_the_reactants_eV": {"rev-vdW-DF2": 0.73, "r²SCAN+rVV10": 0.87, "optB88-vdW": 0.66, "RPBE": 0.7, "range": "0.21 eV, 28% of their mean size (0.21 eV without RPBE)"}, "reaction_energy_eV": {"rev-vdW-DF2": 0.15, "r²SCAN+rVV10": 0.1, "optB88-vdW": 0.11, "RPBE": 0.3, "range": "0.20 eV, 121% of their mean size (0.05 eV without RPBE)", "signs": "agree"}, "rates": {"about": "By transition-state theory, at kT/h over the highest in free energy of the top and the two sides, with no tunnelling, diffusion or count of equivalent paths. Where two fragments meet, a constant is per site, and is to be multiplied by both coverages. The adsorbate's atoms vibrate harmonically on a rigid slab, with imaginary modes and those under 50 cm⁻¹ raised to that, which understates the entropy of what is loosely bound.", "°C": [200, 300, 400], "forward": {"rev-vdW-DF2_zero_point_change_to_the_top_eV": -0.09, "rev-vdW-DF2_prefactor_over_the_top_at_300_°C_per_s": "3.9e+13", "log10_rate_constant_per_s": {"rev-vdW-DF2": [6.7, 8.0, 8.9], "r²SCAN+rVV10": [5.2, 6.8, 7.8], "optB88-vdW": [7.4, 8.5, 9.4], "RPBE": [6.9, 8.2, 9.1], "range": [2.2, 1.7, 1.6], "range_without_RPBE": [2.2, 1.7, 1.6]}}, "backward": {"rev-vdW-DF2_zero_point_change_to_the_top_eV": -0.04, "rev-vdW-DF2_prefactor_over_the_top_at_300_°C_per_s": "1.3e+13", "log10_rate_constant_per_s": {"rev-vdW-DF2": [7.4, 8.4, 9.1], "r²SCAN+rVV10": [5.4, 6.8, 7.7], "optB88-vdW": [7.7, 8.7, 9.4], "RPBE": [9.2, 9.9, 10.4], "range": [3.8, 3.1, 2.7], "range_without_RPBE": [2.3, 1.9, 1.7]}}}, "in_rev-vdW-DF2": {"apart": {"AlH2(N(CH3)3)*": "Al to 4 Al and 1 Cu; H to 1 Al (×2)", "AlH2*": "Al to 2 Al and 1 Cu; H to 1 Al", "N(CH3)3*": "N to 1 Al"}, "along_the_path": {"before": {"eV_against_the_top_on_the_structures_mesh": -0.66, "parting_Al1–N6_Å": 2.12, "bonded": "Al to 1 Al and 1 Cu; H to 1 Al"}, "top": {"eV_against_the_top_on_the_structures_mesh": 0.0, "parting_Al1–N6_Å": 3.6, "bonded": "Al to 2 Al and 1 Cu; H to 1 Al"}, "after": {"eV_against_the_top_on_the_structures_mesh": -0.18, "parting_Al1–N6_Å": 3.97, "bonded": "Al to 2 Al and 1 Cu; N to 1 Al; H to 1 Al"}}, "at_the_top": {"bonds_to_the_slab_Å": {"Al1–Cu(s)": [2.38], "Al1–Al(s)": [2.78, 3.08], "H16–Al(s)": [1.78]}, "own_bonds_Å": {"C2–N6": 1.46, "N6–C7": 1.46, "N6–C11": 1.46, "Al1–H15": 1.6, "Al1–H16": 1.7}, "bader_charge_e": 0.04, "bader_charges_e": {"Al1": 1.61, "C2": 0.32, "N6": -0.97, "C7": 0.33, "C11": 0.32}, "work_function_eV": {"clean": 4.6, "with_it": 4.33}, "d_band_centre_of_the_bonded_atoms_when_clean_eV": -3.3, "largest_move_of_a_slab_atom_Å": 0.3, "wavenumbers_cm-1": "38i 44 47 61 84 105 124 140 257 262 279 288 353 385 411 416 452 492 816 826 1019 1022 1032 1076 1082 1165 1250 1253 1381 1389 1417 1422 1426 1427 1444 1451 1457 1535 1820 2825 2830 2839 2933 2958 2965 2975 3007 3014", "structure_Å": "Al1 0.00 0.00 1.46; C2 -1.33 2.69 3.60; H3 -1.58 3.05 4.62; H4 -0.94 3.53 3.01; H5 -0.54 1.92 3.69; N6 -2.50 2.13 2.92; C7 -3.00 0.95 3.61; H8 -2.21 0.20 3.70; H9 -3.84 0.51 3.04; H10 -3.37 1.19 4.64; C11 -3.54 3.15 2.83; H12 -3.18 4.01 2.24; H13 -3.85 3.52 3.83; H14 -4.43 2.73 2.33; H15 0.32 -0.26 3.00; H16 -1.57 -0.63 1.25; Al(s) 0.55 -2.08 -0.74; Cu(s) 1.56 0.25 -0.32; Al(s) 0.14 2.35 -0.02; Al(s) -2.66 -1.30 0.01"}}, "run_times": ["a search for a fragment's poses with the learned potential PET-MAD (88 atoms): 803 s on 16 vCPUs (AMD EPYC).", "a search for a step's saddles with the learned potential PET-MAD (88 atoms): 1,465 s on 16 vCPUs (AMD EPYC).", "rev-vdW-DF2 search for a saddle and its ends in our DFT code, with the learned potential PET-MAD choosing the steps, 2 runs (88 atoms): 1,095 to 1,143 s each on 16 vCPUs (AMD EPYC, Intel Xeon).", "rev-vdW-DF2 relaxation of a slab in our DFT code (72 atoms): 53 s on 16 vCPUs (Intel Xeon).", "rev-vdW-DF2 single point on a slab in our DFT code, with a search for lower electronic states, 3 runs (72 to 88 atoms): 18 to 397 s each on 16 vCPUs (AMD EPYC, Intel Xeon).", "r²SCAN+rVV10 single point on a slab in our DFT code, with a search for lower electronic states, 2 runs (72 to 88 atoms): 244 to 322 s each on 16 vCPUs (Intel Xeon).", "optB88-vdW single point on a slab in our DFT code, with a search for lower electronic states, 2 runs (72 to 88 atoms): 32 to 48 s each on 16 vCPUs (AMD EPYC, Intel Xeon).", "RPBE single point on a slab in our DFT code, with a search for lower electronic states, 2 runs (72 to 88 atoms): 27 to 52 s each on 16 vCPUs (AMD EPYC).", "searches for saddles and their ends with a learned potential, and not DFT (88 atoms): 22 s on one shared H100.", "rev-vdW-DF2 force constants of an adsorbate by finite differences in our DFT code, 3 runs (88 atoms): 397 to 1,426 s each on 16 vCPUs (AMD EPYC, Intel Xeon)."]}